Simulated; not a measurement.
{"formula": "Na3Sn4Cl12", "space_group": "Im-3", "property": "plasma frequency and Fermi velocity", "method": {"name": "r²SCAN+rVV10", "program": "The DFT code and BoltzTraP2 26.3.1", "known_error": "In our tests on 28 metals, its plasma frequencies missed the measured ones by 13% in the median and were mostly too high, most of all in the magnets Fe and FeSn, at 1.7 and 2.6 times the measured."}, "notes": ["BoltzTraP2 interpolated the bands from 76 irreducible k-points. The sums over the Fermi surface are at 300 K, without spin–orbit coupling. The plasma frequency is Drude's, unscreened. All electrons are taken to have one mean free path λ, which isn't calculated. Correlations that make electrons heavier are left out."], "caution": "The crystal's structure or ground state is in some doubt; see the notes after the results.", "structure": {"cell": {"a": 10.366}, "sites": [["Na", "6b", 0, 0.5, 0.5], ["Sn", "8c", 0.25, 0.25, 0.25], ["Cl", "24g", 0, 0.1875, 0.3124]], "relaxed_in": "r²SCAN+rVV10", "starting_structure": "a calculated one from the Alexandria database"}, "values": {"plasma_frequency_eV": 1.77, "rms_fermi_velocity_1e5_m_per_s": 4.69, "resistivity_times_mean_free_path_1e-16_ohm_m2": 77.9}, "ground_state": {"method": "r²SCAN+rVV10", "program": "dft", "energy_above_hull_meV_per_atom": 105, "magnetic_order": "none"}, "notes_on_the_results": {"notes": ["On their own k-mesh, these sums have 0.16 states per eV and atom at the Fermi level.", "The remaining notes are on the crystal's structure and ground state.", "In our runs, under 1% of the halogen-rich crystals that began from a measured structure were metals without moments. So the real crystal may distort, split its valences or take moments, and have a gap, though HSE06 seldom opened one in such a metal's own structure."]}, "run_times": {"this_property": ["r²SCAN+rVV10 single point with band energies, 5 runs (19 atoms, 5×5×5 k-mesh): from 11 s (bands at 18 k-points) to 58 s (bands at 320 k-points) on 16 vCPUs (Intel Xeon), summing to 2.7 min.", "BoltzTraP2, band interpolation and Boltzmann transport, 3 runs (19 atoms, 3 bands): from 3 s (18 irreducible k-points) to 4 s (35 irreducible k-points) on 4 vCPUs (AMD EPYC), summing to 10 s.", "Together these used 44 vCPU-minutes."]}}